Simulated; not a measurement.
{"formula": "La4CoIn", "space_group": "C2/m", "property": "optical response and colour of a metal", "method": {"name": "r²SCAN", "program": "dft", "known_error": "In our tests on 21 metals, its reflectance near 633 nm missed the measured one by 4 percentage points in the median, but by 19 to 28 in copper, TiN and AuAl₂, and in an earlier test by 38 in VN."}, "notes": ["The spectrum is that of independent particles, without local fields or spin–orbit coupling. The free electrons' damping isn't calculated, but taken as 0.1 eV. The transitions between bands are smeared by 0.1 eV, and their lifetimes, which would smooth peaks and dips, are left out.", "A reflectance is a flat surface's at normal incidence, and the colour is that of its mirror reflection in daylight. They and ε are means over polarisations. The film is free-standing and has that mean ε, and the sunlight is AM1.5G. The sphere is far smaller than the wavelength, and a value for a range is a mean over photon energy.", "r²SCAN misplaces the f levels of La, so the transitions from or to them are unreliable.", "The lowest plasmon is taken as the first energy at which ε₁ rises through zero with an ε₂ under 2, or under 5 if that zero is sharp. The strongest peak of energy loss can lie far higher. Over 8 eV ε₁ often grazes zero, so the plasmon can be many eV wide, and another zero could have counted. Its energy hasn't been tested against measurement.", "The remaining notes are on the crystal's structure and ground state.", "r²SCAN puts the magnetic metals Cr, Fe and Co too low in energy beside many of their compounds, so one that has been made can seem unstable, most of all where that element is among its competing phases."], "structure": {"cell": {"a": 17.488, "b": 7.188, "c": 6.093, "beta": 109.6}, "sites": [["La", "4g", 0, 0.2441, 0], ["La", "4i", 0.3027, 0, 0.7931], ["La", "8j", 0.1187, 0.2424, 0.6117], ["Co", "4i", 0.4658, 0, 0.6473], ["In", "4i", 0.1922, 0, 0.1945]], "relaxed_in": "r²SCAN", "starting_structure": "a calculated one from the Alexandria database"}, "values": {"unscreened_plasma_energy_of_free_electrons_eV": 1.87, "least_unscreened_plasma_energy_over_polarisations_eV": 1.69, "polarisation_of_plasmon_and_onset": "in the direction in which the crystal conducts best", "lowest_plasmon_eV": 10.66, "interband_onset_eV": null, "reflectance_percent": {"450 nm": 56, "550 nm": 58, "633 nm": 59, "650 nm": 59}, "permittivity_at_633_nm": {"ε1": -4.1, "ε2": 23}, "interband_ε2": {"0.5 eV": 84, "0.75 eV": 52, "1 eV": 41, "1.25 eV": 35, "1.5 eV": 28, "2 eV": 23, "3 eV": 12, "5 eV": 6.7}, "plasmonic_quality_−ε1/ε2_at_633_nm": 0.17, "colour_CIELAB": {"L*": 81, "a*": 1, "b*": 2, "C*": 2}, "sunlight_absorbed_by_an_opaque_piece_percent": 39, "daylight_through_a_10_nm_film_percent": 22, "width_of_hyperbolic_range_eV": 0.0, "absorption_of_a_small_sphere_in_water_um2_per_um3": {"400 to 700 nm": 16, "700 to 1350 nm": 4.7}, "mean_interband_ε2_from_800_to_2500_nm": 45}, "ground_state": {"method": "r²SCAN", "program": "dft", "energy_above_hull_meV_per_atom": 29, "magnetic_order": "none"}, "notes_on_the_results": {"notes": ["The free electrons' plasma energy is 1.87 eV (2.1 along b, 1.8 nearly perpendicular to the bc plane and 1.7 at 8° from c). The plasmon is given for light polarised in the direction in which the crystal conducts best. With the transitions between bands, the lowest plasmon lies at 10.66 eV, where that polarisation's ε₁ rises through zero and ε₂, with the free electrons' part, is 0.57.", "For light polarised in the direction in which the crystal conducts best, the ε₂ of the transitions between bands is already over 1 at 0.3 eV, the lowest energy that is looked at, so no onset is given. A clear window, in which it stays under 1 just above the plasmon, is looked for only where the plasmon lies under 5 eV.", "At 633 nm, depending on the polarisation, the reflectance runs from 58 to 62%, a contrast of 4 points.", "The absorption of a small sphere of it in water has no strong, clear peak between 0.5 and 5 eV, but rises to 79 μm² per μm³ by 5 eV. The sphere's plasmon needs ε₁ near −3.5 and a small ε₂.", "From 0.3 eV, the lowest energy that is looked at, to 1.42 eV, ε₁ is negative for one polarisation and positive for another. But to count as hyperbolic it has to be larger in size than ε₂ in both, and no such range is 0.05 eV wide. Within that stretch it comes nearest at 0.44 eV, where ε is −20 + 103i along b and 20 + 90i at 6° from c."]}, "run_times": {"this_property": ["r²SCAN single point with independent-particle optics (12 atoms, 200 k-points, 100-point k-mesh for the optics, 279 bands, k·p interpolation between the k-points): 88 s on 16 vCPUs (AMD EPYC)."]}}